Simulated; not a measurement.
{"formula": "ZrNbGe2Sb2", "space_group": "P4mm", "property": "Mössbauer parameters", "of": {"nucleus": "121Sb"}, "method": {"name": "r²SCAN", "program": "dft", "known_error": "In our tests its isomer shifts missed 16 measured ones by 0.5 mm/s on average, and its quadrupole couplings missed 83 measured ones of various elements, three of them Sb's, by 10% in the median."}, "notes": ["The parameters are for atoms at rest. Velocities are for the γ ray of 37.13 keV. The coupling is eQVzz, for the ground level's tabulated quadrupole moment Q of −543 mb (Stone, IAEA, INDC(NDS)-0833, 2021). A site's number counts its element's sites in the structure's order.", "The isomer shift is against InSb, from the density at the nucleus by a straight line that is fitted to the measured shifts of 16 sites. In our tests that line put InSb itself at +0.47 mm/s, and not at zero. How well it ranks similar crystals hasn't been tested.", "Spin–orbit coupling is left out, which can move the gradients at and beside Sb. In our tests it moved some heavy elements' by next to nothing, and Bi's in Bi₂Se₃ by over half."], "caution": "Some of these results are doubtful; see the notes after them.", "structure": {"cell": {"a": 3.773, "c": 8.486}, "sites": [["Zr", "1a", 0, 0, 0], ["Nb", "1b", 0.5, 0.5, 0.4945], ["Ge", "2c", 0.5, 0, 0.2548], ["Sb", "1a", 0, 0, 0.6306], ["Sb", "1b", 0.5, 0.5, 0.853]], "relaxed_in": "r²SCAN", "starting_structure": "a calculated one from the Open Quantum Materials Database"}, "values": {"sites": {"Sb1": {"isomer_shift_mm_per_s": 0.43, "quadrupole_coupling_mm_per_s": 0.21, "Vzz_1e21_V_per_m2": -0.48, "asymmetry": 0, "Vzz_axis": "along c (towards a neighbouring Zr)"}, "Sb2": {"isomer_shift_mm_per_s": 0.63, "quadrupole_coupling_mm_per_s": -5.12, "Vzz_1e21_V_per_m2": 11.7, "asymmetry": 0, "Vzz_axis": "along c (towards a neighbouring Nb)"}}, "mean_isomer_shift_mm_per_s": 0.53}, "ground_state": {"method": "r²SCAN", "program": "dft", "energy_above_hull_meV_per_atom": 4, "magnetic_order": "none"}, "notes_on_the_results": {"notes": ["At Sb1, a coarser mesh of k-points changes the quadrupole coupling by 0.03 mm/s.", "By Löwdin's projections, Sb1's valence shell holds 1.57 s and 3.33 p electrons, of which the p orbital along the axis of Vzz holds 1.12 electrons, and the two across it 1.10 each on average; Sb2's valence shell holds 1.57 s and 3.48 p electrons, of which the p orbital along the axis of Vzz holds 1.11 electrons, and the two across it 1.19 each on average. These counts move charge from anions to cations, so they compare only between sites with like neighbours, and to about 0.03 electron. In our tests an imbalance of under 0.2 electron followed the gradient poorly. In a few test crystals an s electron was worth about −19 mm/s of shift, and a p electron +1."]}, "run_times": {"this_property": ["r²SCAN single point with electric field gradients (6 atoms, 3,150 k-points): 18 s on 16 vCPUs (AMD EPYC).", "r²SCAN single point with electric field gradients (6 atoms, 1,440 k-points): 31 s on 4 vCPUs (AMD EPYC).", "r²SCAN single point (6 atoms, 648 k-points): 23 s on 4 vCPUs (AMD EPYC).", "Together these used 8.4 vCPU-minutes."]}}